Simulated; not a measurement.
{"formula": "Fe23O25", "space_group": "P-1", "property": "band gap", "method": {"name": "HSE06, without phonons or spin–orbit coupling", "program": "dft", "known_error": "In our tests on 44 magnetic insulators of 3d metals, HSE06 missed the measured gap, mostly an edge of absorption, by 0.7 eV on average, and was usually too wide."}, "notes": ["Whether the gap is direct is left open, since the calculated cell is nearly 25 copies of a smaller one, whose bands it folds together.", "The remaining notes are on the crystal's structure and ground state.", "r²SCAN+U can choose the wrong magnetic order, or give one to a crystal that really has none."], "caution": "The crystal's structure or ground state is in some doubt; see the notes after the results.", "structure": {"cell": {"a": 6.769, "b": 6.731, "c": 11.873, "alpha": 87.49, "beta": 74.14, "gamma": 72.7}, "sites": [["Fe", "1a", 0, 0, 0], ["Fe", "2i", 0.0352, 0.417, 0.8745], ["Fe", "2i", 0.1164, 0.1835, 0.6397], ["Fe", "2i", 0.1549, 0.6088, 0.5279], ["Fe", "2i", 0.1975, 0.0046, 0.3885], ["Fe", "2i", 0.2303, 0.3982, 0.2798], ["Fe", "2i", 0.2683, 0.8145, 0.1603], ["Fe", "2i", 0.3139, 0.2042, 0.0428], ["Fe", "2i", 0.3524, 0.5991, 0.9158], ["Fe", "2i", 0.3736, 0.9937, 0.7955], ["Fe", "2i", 0.4311, 0.4163, 0.6811], ["Fe", "2i", 0.4833, 0.803, 0.56], ["O", "1h", 0.5, 0.5, 0.5], ["O", "2i", 0.0241, 0.6968, 0.959], ["O", "2i", 0.0549, 0.1073, 0.819], ["O", "2i", 0.116, 0.4728, 0.6985], ["O", "2i", 0.1603, 0.9038, 0.5594], ["O", "2i", 0.1867, 0.3067, 0.4636], ["O", "2i", 0.2379, 0.6829, 0.3368], ["O", "2i", 0.2932, 0.0988, 0.2242], ["O", "2i", 0.3193, 0.4867, 0.097], ["O", "2i", 0.341, 0.9201, 0.9694], ["O", "2i", 0.3965, 0.2903, 0.8454], ["O", "2i", 0.423, 0.6982, 0.7366], ["O", "2i", 0.4539, 0.1092, 0.6289]], "relaxed_in": "r²SCAN+U (U = 2.5 eV on Fe)", "starting_structure": "a calculated one from the Materials Project"}, "values": {"band_gap_eV": 1.54, "gap_type": null, "least_direct_gap_eV": null, "sizes_of_the_largest_moments_within_atomic_spheres_μB": {"Fe": 3.95, "O": 0.16}}, "ground_state": {"method": "r²SCAN+U", "program": "dft", "energy_above_hull_meV_per_atom": 46, "band_gap_eV": 1.06, "magnetic_order": "ferrimagnetic", "kind_of_order_is_decided_in_this_method": false}, "notes_on_the_results": {"notes": ["The remaining notes are on the crystal's structure and ground state.", "Started from a learned potential's guess instead, DFT relaxes the crystal into another form, with space group P-1 and 10.42 Å³ per atom, which is 10 meV per atom lower, and which the energy above the hull doesn't count.", "The lowest calculated mixture of competing phases rests on the fitted energy of Fe, with which that metal's compounds are usually off by 0.1 eV for each of its atoms, and seldom by over 0.3. Alloys and other metal-rich compounds of Fe are left out in r²SCAN+U, and one of them might lower the mixture.", "The magnetic order is undecided, since a search that included doubled cells couldn't be completed, and an order in one may lie lower.", "In its magnetic order, a distortion shifts atoms by up to 0.03 Å, which is averaged out in the structure that is given."]}, "run_times": {"this_property": ["HSE06 single point with band energies, 2 runs (48 atoms, 18 k-points, bands at 6 k-points, spin-polarised): 2.0 to 4.0 min each on 32 vCPUs (AMD EPYC).", "PBEsol+U single point, 2 runs (48 atoms, 8 k-points, spin-polarised): 56 s to 1.7 min each on 4 vCPUs (AMD EPYC).", "PBEsol+U search for the lowest filling of the orbitals (48 atoms, 8 k-points, spin-polarised, light settings): 5.9 min on 4 vCPUs (AMD EPYC).", "Together these used 3.8 vCPU-hours."]}}